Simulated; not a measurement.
{"formula": "SrAu3Sn3", "space_group": "Pmmn", "property": "Mössbauer parameters", "of": {"nucleus": "119Sn"}, "method": {"name": "r²SCAN", "program": "dft", "known_error": "In our tests its isomer shifts missed 27 measured ones by 0.12 mm/s on average, and its splittings were typically a quarter off, and too large for tin(II)."}, "notes": ["The parameters are for atoms at rest. Velocities are for the γ ray of 23.87 keV. The splitting has the sign of eQVzz, for the excited level's tabulated quadrupole moment Q of −132 mb (Stone, IAEA, INDC(NDS)-0833, 2021). A site's number counts its element's sites in the structure's order.", "The isomer shift is against CaSnO₃ or SnO₂, from the density at the nucleus by a straight line that is fitted to the measured shifts of 27 sites. How well it ranks similar crystals hasn't been tested.", "Spin–orbit coupling is left out, which can move the gradients at and beside Au and Sn. In our tests it moved some heavy elements' by next to nothing, and Bi's in Bi₂Se₃ by over half.", "Where the asymmetry is near 1, the signs and Vzz's axis say little."], "values": {"sites": {"Sn1": {"isomer_shift_mm_per_s": 2.14, "quadrupole_splitting_mm_per_s": -0.36, "Vzz_1e21_V_per_m2": 3.82, "asymmetry": 0.94, "Vzz_axis": "along c (towards a neighbouring Au)"}, "Sn2": {"isomer_shift_mm_per_s": 2.32, "quadrupole_splitting_mm_per_s": 0.4, "Vzz_1e21_V_per_m2": -4.78, "asymmetry": 0.02, "Vzz_axis": "at 30° to its shortest bond (to Au)"}}, "mean_isomer_shift_mm_per_s": 2.26}, "structure": {"origin_choice": 2, "cell": {"a": 4.725, "b": 7.505, "c": 9.514}, "sites": [["Sr", "2a", 0.25, 0.25, 0.2177], ["Au", "2b", 0.25, 0.75, 0.4205], ["Au", "4e", 0.25, 0.0314, 0.9127], ["Sn", "2b", 0.25, 0.75, 0.1133], ["Sn", "4e", 0.25, 0.0412, 0.6205]], "relaxed_in": "r²SCAN", "starting_structure": "a calculated one from the Open Quantum Materials Database"}, "ground_state": {"method": "r²SCAN", "program": "dft", "energy_above_hull_meV_per_atom": 26, "magnetic_order": "none"}, "notes_on_the_results": {"notes": ["At Sn1, a coarser mesh of k-points changes the quadrupole splitting by 0.02 mm/s.", "By Löwdin's projections, Sn1's valence shell holds 1.59 s and 2.88 p electrons, of which the p orbital along the axis of Vzz holds 0.92 electrons, and the two across it 0.98 each on average; Sn2's valence shell holds 1.57 s and 2.71 p electrons, of which the p orbital along the axis of Vzz holds 0.95 electrons, and the two across it 0.88 each on average. These counts move charge from anions to cations, so they compare only between sites with like neighbours, and to about 0.03 electron. In our tests an imbalance of under 0.2 electron followed the gradient poorly. In a few test crystals an s electron was worth about +3.6 mm/s of shift, and a p electron −0.4."]}, "run_times": {"this_property": ["r²SCAN single point with electric field gradients, 2 runs (14 atoms): 14 s (280 k-points) and 24 s (588 k-points) on 16 vCPUs (AMD EPYC).", "r²SCAN single point (14 atoms, 280 k-points): 17 s on 16 vCPUs (AMD EPYC).", "Together these used 15 vCPU-minutes."]}}